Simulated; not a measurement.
{"material": "amorphous SiO₂/largely crystalline HfO₂ with an oxide layer of La, at 3.6×10¹⁴ cations/cm²", "family": "thinner and thicker dipole layers between amorphous silica and largely crystalline hafnia", "design": {"dopant": "La", "codopant": null, "share": 50, "cations": 4}, "added_cations_1e14_per_cm2": {"La": 3.63}, "method": "Learned potentials made this structure. NEP89 quenched the two films, and PET-MAD relaxed them, and then, with every mass set to 25 u, melted the middle of the stack at 5000 K, held it at 3200 K for 4.5 ps, cooled it to 1400 K in 9 ps and then to 100 K, and relaxed it. r²SCAN at 500 eV (PAW, Γ point, dipole correction) then relaxed it for up to 12 steps, towards 0.12 eV/Å. Atoms tagged 0 stayed where the potentials put them, and those tagged 2 moved as one body. The undoped stacks' and crystalline oxides' values were calculated beforehand in the DFT code, with the same PAW files. A threshold shift is the vacuum step of a blank, which is the same stack with a layer of HfO₂, less this stack's. The blank's layer has as many cations as this one. What HSE06 adds to the blank is taken from a blank with eight. No cell was tested for whether bonds still join the silica to the hafnia.", "check_against_measurements": "At this dose the method failed its check. With La, Al and Y, mean shifts from the blank were 0.165 V off, where predicting no shift gives 0.166, though the three came out in the measured order. From the stack with no layer, which wasn't the check's zero, they were 0.05 V off. The measured values were interpolated or scaled from other doses, and the other elements and quantities are unchecked at this one. Measured with La alone, in other stacks: −55 mV for each 10¹⁴/cm² (Suarez-Segovia et al., IEEE Electron Device Letters), and −0.35 V from a cap of unknown dose (Sato et al., VLSI Symposium 2008).", "limits": "There is no silicon channel, gate metal or fixed charge, and the layer was put at the interface by hand. The potentials have no explicit long-range electrostatics. PET-MAD's energies favour large dipoles more than r²SCAN's do, so it probably exaggerates differences between layers. The slab's free faces can set its gap. The melt's height is fixed by an assumed volume for each oxide, which the added thickness mostly repeats.", "note": "This is one small glass. Its step scatters from glass to glass by 0.6 to 1.2 V, depending on the layer, so only the mean of many is a prediction. A state's shares are as the DFT code divides it among the atoms, and another division would give other shares.", "zero_of_the_shifts": "The blank only adds HfO₂ to HfO₂, which should shift nothing, yet its vacuum step lies 0.21 ± 0.05 V from that of the stack with no layer, for an unknown cause. So the zero of these shifts is unsure by about that much, and those from the blank were mostly more negative than the measured ones.", "threshold_shift_of_all_cells_V": {"mean": -0.358, "standard_error": 0.069, "cells": 128, "mean_from_the_stack_with_no_layer": -0.145}, "r2SCAN": {"vacuum_step_hafnia_less_silica_eV": -1.381, "slab_gap_eV": 3.263, "highest_filled_state_shares": {"O": 0.93, "Si": 0.07, "Hf": 0.0, "La": 0.0}, "lowest_empty_state_shares": {"O": 0.4, "Si": 0.0, "Hf": 0.59, "La": 0.01}, "threshold_shift_V": 0.158, "largest_force_left_eV_per_angstrom": 0.438, "dopants": {"La": {"effective_coordination_number": 5.98, "oxygen_bond_angstrom": 2.447, "share_of_its_oxygens_on_Si": 0.44, "share_of_its_oxygens_on_Hf": 0.61}}, "Si_O_Si_bridges": 44, "oxygens_on_one_Si": 8, "O_O_bonds": 0}, "structure_from_the_learned_potentials": {"cell_angstrom": [10.5, 10.5, 28.0], "elements": "O O Si O Si O Si O O O O Si O Si O O Si O O O O O O Si O O O O Si O O O Si Si Si O O Si O O Si O Si O O Si Si O O Si O Si Si O Si Si O O O O O O O O O O O Si O O Si Si Hf O O Hf O Hf Hf O O O O O O Hf O Hf O O O O O Hf Hf O Hf Hf O O Hf Hf O O Hf Hf Hf O O Hf O Hf O O O O O O Hf Hf O O O Hf O Hf O O O O O O O O O O O O Hf O O O Hf Hf La La O O O La O O La O", "tags": "1110001100010010101011111100111101111010010011000101000010111001101101012222221122122222112122221221112112112121112222121212112111211111211211211111111111", "positions_angstrom": [[7.344, 3.118, 10.485], [1.209, 7.298, 9.771], [3.067, 6.491, 12.891], [10.055, 2.446, 9.0], [4.059, 4.326, 6.05], [10.076, 6.903, 7.842], [0.707, 1.261, 12.611], [7.25, 1.078, 12.102], [9.13, 8.247, 5.964], [6.52, 6.773, 7.805], [8.006, 0.011, 5.896], [4.885, 6.502, 10.393], [5.602, 4.932, 5.985], [1.937, 6.441, 5.743], [1.745, 6.167, 12.042], [5.473, 0.71, 6.633], [0.643, 6.219, 10.872], [7.048, 4.171, 8.037], [9.812, 6.851, 11.508], [9.766, 10.467, 7.749], [8.99, 0.364, 10.204], [5.512, 7.902, 9.891], [4.933, 2.916, 9.245], [3.541, 2.037, 9.33], [3.574, 6.147, 9.515], [2.99, 7.888, 13.723], [3.003, 5.303, 5.204], [2.064, 6.485, 7.368], [8.539, 0.178, 11.741], [0.513, 2.532, 11.593], [2.189, 2.905, 9.636], [8.114, 3.391, 13.166], [3.913, 1.186, 6.477], [8.362, 7.581, 11.517], [6.287, 3.818, 9.469], [5.903, 5.249, 10.207], [4.416, 6.619, 11.928], [9.46, 9.825, 6.259], [4.304, 7.197, 7.018], [7.665, 1.368, 8.09], [1.809, 9.397, 6.0], [8.006, 7.699, 9.916], [6.841, 5.403, 6.982], [6.835, 9.361, 8.009], [8.34, 9.119, 12.087], [0.645, 3.133, 10.074], [6.793, 7.977, 8.864], [0.389, 10.054, 5.475], [3.007, 0.001, 5.767], [4.221, 8.962, 13.973], [3.948, 2.685, 5.758], [3.679, 6.122, 7.912], [1.074, 7.456, 8.203], [0.328, 6.162, 5.438], [9.141, 1.09, 8.765], [9.542, 6.713, 6.316], [4.261, 9.886, 12.636], [3.537, 4.511, 7.531], [7.514, 6.895, 12.707], [5.663, 3.307, 12.488], [3.472, 5.273, 13.816], [3.166, 1.264, 7.922], [1.465, 8.93, 7.563], [0.399, 4.752, 10.197], [9.72, 0.632, 12.747], [2.218, 7.992, 5.238], [2.71, 3.796, 17.092], [7.087, 2.719, 12.078], [8.254, 5.712, 6.202], [3.771, 0.934, 10.5], [6.946, 0.243, 7.139], [3.385, 0.626, 12.052], [9.775, 8.759, 22.358], [2.771, 2.262, 20.789], [8.02, 4.666, 22.785], [8.024, 0.852, 21.27], [9.769, 2.264, 20.786], [4.522, 0.852, 21.273], [4.468, 4.934, 17.385], [6.219, 0.641, 17.204], [2.771, 7.51, 20.773], [1.023, 9.904, 22.79], [7.84, 6.027, 15.288], [8.026, 9.908, 22.791], [9.773, 4.982, 20.97], [6.274, 8.761, 22.362], [6.272, 10.236, 20.981], [1.024, 6.097, 21.253], [0.975, 3.655, 18.813], [3.434, 1.882, 13.009], [4.52, 9.907, 22.796], [4.512, 6.326, 19.166], [9.778, 7.51, 20.77], [2.773, 3.515, 22.371], [6.272, 3.518, 22.366], [8.021, 2.222, 22.742], [2.706, 2.414, 18.617], [9.771, 3.516, 22.368], [9.774, 10.236, 20.974], [4.686, 8.788, 18.526], [4.24, 10.307, 17.257], [8.022, 5.3, 17.189], [4.524, 2.22, 22.746], [3.892, 9.803, 15.319], [6.307, 7.64, 18.595], [1.023, 0.851, 21.268], [9.9, 2.266, 18.595], [1.038, 6.66, 19.098], [1.023, 7.461, 22.729], [9.702, 7.659, 18.695], [1.023, 4.66, 22.786], [0.971, 5.005, 17.232], [6.132, 6.127, 17.278], [4.376, 0.99, 19.083], [6.273, 4.983, 20.965], [8.026, 7.468, 22.724], [6.268, 2.263, 20.786], [2.775, 4.98, 20.972], [2.896, 7.575, 18.645], [8.024, 6.101, 21.251], [2.802, 6.259, 17.144], [4.524, 4.664, 22.787], [7.047, 3.601, 17.689], [2.772, 8.758, 22.361], [1.006, 1.119, 19.074], [7.504, 7.977, 14.766], [1.018, 2.217, 22.743], [2.41, 9.195, 17.608], [9.549, 3.863, 17.258], [4.562, 3.462, 18.759], [6.275, 7.513, 20.772], [8.091, 1.241, 19.071], [5.62, 8.17, 14.188], [9.626, 1.234, 16.801], [10.066, 9.258, 17.626], [8.06, 6.285, 19.05], [4.526, 7.467, 22.724], [2.822, 1.244, 16.911], [6.197, 2.138, 18.64], [2.773, 10.235, 20.977], [7.944, 8.879, 18.901], [0.803, 4.345, 15.356], [4.523, 6.099, 21.251], [8.135, 10.086, 17.209], [2.964, 3.19, 14.732], [5.971, 5.142, 13.692], [5.024, 4.172, 15.655], [1.773, 0.181, 12.063], [6.88, 8.481, 16.683], [9.552, 2.954, 14.916], [9.851, 6.412, 17.135], [0.926, 1.688, 14.182], [0.986, 10.252, 16.145], [8.688, 9.505, 15.276]]}, "structure_after_r2SCAN": {"cell_angstrom": [10.5, 10.5, 28.0], "elements": "O O Si O Si O Si O O O O Si O Si O O Si O O O O O O Si O O O O Si O O O Si Si Si O O Si O O Si O Si O O Si Si O O Si O Si Si O Si Si O O O O O O O O O O O Si O O Si Si Hf O O Hf O Hf Hf O O O O O O Hf O Hf O O O O O Hf Hf O Hf Hf O O Hf Hf O O Hf Hf Hf O O Hf O Hf O O O O O O Hf Hf O O O Hf O Hf O O O O O O O O O O O O Hf O O O Hf Hf La La O O O La O O La O", "tags": "1110001100010010101011111100111101111010010011000101000010111001101101012222221122122222112122221221112112112121112222121212112111211111211211211111111111", "positions_angstrom": [[7.18, 2.95, 10.476], [1.247, 7.293, 9.768], [3.088, 6.413, 12.886], [10.055, 2.446, 9.0], [4.059, 4.326, 6.05], [10.076, 6.903, 7.842], [0.958, 1.239, 12.471], [7.307, 0.948, 12.172], [9.13, 8.247, 5.964], [6.52, 6.773, 7.805], [8.006, 0.011, 5.896], [4.918, 6.463, 10.391], [5.602, 4.932, 5.985], [1.937, 6.441, 5.743], [1.78, 6.058, 12.019], [5.473, 0.71, 6.633], [0.684, 6.192, 10.848], [7.048, 4.171, 8.037], [9.849, 6.811, 11.484], [9.766, 10.467, 7.749], [8.996, 0.349, 10.197], [5.556, 7.87, 9.929], [4.883, 2.957, 9.181], [3.533, 2.056, 9.28], [3.612, 6.136, 9.504], [2.978, 7.869, 13.61], [3.003, 5.303, 5.204], [2.064, 6.485, 7.368], [8.664, 0.157, 11.762], [0.454, 2.566, 11.578], [2.186, 2.879, 9.656], [7.895, 3.431, 13.007], [3.913, 1.186, 6.477], [8.421, 7.575, 11.416], [6.262, 3.782, 9.442], [5.93, 5.196, 10.24], [4.427, 6.529, 11.916], [9.46, 9.825, 6.259], [4.307, 7.192, 7.01], [7.665, 1.368, 8.09], [1.809, 9.397, 6.0], [8.079, 7.755, 9.832], [6.841, 5.403, 6.982], [6.835, 9.361, 8.009], [8.483, 9.074, 12.106], [0.637, 3.138, 10.063], [6.793, 7.977, 8.864], [0.389, 10.054, 5.475], [3.007, 0.001, 5.767], [4.192, 8.981, 13.754], [3.948, 2.685, 5.758], [3.675, 6.125, 7.903], [1.074, 7.456, 8.203], [0.328, 6.162, 5.438], [9.141, 1.09, 8.765], [9.542, 6.713, 6.316], [4.163, 9.887, 12.404], [3.537, 4.511, 7.531], [7.431, 6.873, 12.458], [5.438, 2.957, 12.555], [3.547, 5.247, 13.863], [3.166, 1.264, 7.922], [1.465, 8.93, 7.563], [0.411, 4.757, 10.126], [9.854, 0.693, 12.703], [2.218, 7.992, 5.238], [2.67, 3.844, 16.706], [6.903, 2.532, 12.056], [8.254, 5.712, 6.202], [3.853, 0.817, 10.278], [6.946, 0.243, 7.139], [3.184, 0.428, 11.68], [9.667, 8.788, 21.968], [2.663, 2.291, 20.4], [7.912, 4.695, 22.395], [7.916, 0.881, 20.88], [9.661, 2.293, 20.397], [4.414, 0.881, 20.883], [4.372, 4.985, 17.02], [6.129, 0.712, 16.843], [2.664, 7.539, 20.383], [0.915, 9.933, 22.4], [7.779, 6.072, 14.96], [7.918, 9.937, 22.401], [9.665, 5.011, 20.581], [6.166, 8.79, 21.972], [6.164, 10.266, 20.591], [0.917, 6.126, 20.863], [0.837, 3.739, 18.326], [2.771, 1.813, 12.433], [4.412, 9.936, 22.406], [4.397, 6.332, 18.765], [9.67, 7.539, 20.381], [2.666, 3.544, 21.981], [6.164, 3.547, 21.976], [7.913, 2.251, 22.352], [2.568, 2.466, 18.245], [9.663, 3.545, 21.979], [9.666, 10.265, 20.585], [4.608, 8.787, 18.154], [4.153, 10.356, 16.968], [8.042, 5.317, 16.849], [4.416, 2.249, 22.357], [3.869, 9.939, 15.002], [6.226, 7.63, 18.21], [0.915, 0.88, 20.879], [9.694, 2.398, 18.163], [0.954, 6.71, 18.73], [0.915, 7.49, 22.339], [9.632, 7.684, 18.337], [0.915, 4.689, 22.397], [0.935, 5.032, 16.685], [6.11, 6.051, 16.942], [4.263, 1.028, 18.732], [6.165, 5.012, 20.575], [7.918, 7.497, 22.334], [6.16, 2.292, 20.396], [2.667, 5.009, 20.583], [2.79, 7.604, 18.259], [7.916, 6.13, 20.861], [2.709, 6.329, 16.722], [4.416, 4.693, 22.397], [7.45, 3.601, 17.856], [2.665, 8.788, 21.971], [0.85, 1.241, 18.667], [7.506, 8.039, 14.454], [0.911, 2.246, 22.354], [2.339, 9.239, 17.253], [9.567, 3.918, 16.6], [4.533, 3.5, 18.347], [6.167, 7.542, 20.382], [7.999, 1.124, 18.712], [5.609, 8.242, 13.909], [9.468, 1.294, 16.447], [9.971, 9.356, 17.424], [8.013, 6.315, 18.67], [4.418, 7.496, 22.334], [2.76, 1.312, 16.566], [6.142, 2.184, 18.292], [2.665, 10.264, 20.587], [7.826, 8.866, 18.574], [0.933, 4.329, 14.838], [4.415, 6.128, 20.862], [8.035, 10.13, 16.954], [3.136, 2.984, 14.479], [6.033, 5.054, 13.523], [5.194, 3.942, 15.512], [1.603, -0.085, 11.664], [6.803, 8.503, 16.346], [9.654, 2.912, 14.438], [9.804, 6.468, 16.735], [1.057, 1.511, 14.123], [0.819, 10.255, 15.838], [8.715, 9.51, 15.046]]}, "run_times": ["melt and quench of 2 cells with the learned potential PET-MAD, 64 runs (154 atoms): 1,943 to 4,357 s each on 4 vCPUs (AMD EPYC, Intel Xeon).", "r²SCAN relaxation, 128 runs (154 atoms): 103 to 865 s each on 16 vCPUs (AMD EPYC, Intel Xeon).", "HSE06 single point, 4 runs (154 atoms): 361 to 417 s each on 16 vCPUs (AMD EPYC)."]}